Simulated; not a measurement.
{"formula": "K2CuMnS4", "space_group": "Fddd", "property": "Bader charges", "method": {"name": "r²SCAN, with Bader's analysis of the density", "program": "our DFT code", "known_error": "In our tests on over 100 crystals, our DFT code's and VASP's mean charges of an element differed by 0.01 e in the median, and by about 0.3 e at most, in perchlorates, where our DFT code's match a calculation with all the electrons."}, "notes": ["A Bader charge is not an oxidation state: in a salt it's usually smaller, and in an alloy it also counts how the atoms share the space.", "Our own script averages the atoms' charges, and gives any maximum of the density on a bond between two like atoms of a non-metal or metalloid to those atoms.", "The remaining notes are on the crystal's structure and ground state.", "r²SCAN can choose the wrong magnetic order, or give one to a crystal that really has none."], "caution": "The crystal's structure or ground state is in some doubt; see the notes after the results.", "values": {"mean_charges_e": {"K": 0.84, "Cu": 0.57, "Mn": 1.15, "S": -0.85}, "mean_basin_volumes_Å3": {"K": 21.5, "Cu": 13.4, "Mn": 10.2, "S": 31.9}}, "structure": {"origin_choice": 2, "cell": {"a": 5.493, "b": 12.764, "c": 22.145}, "sites": [["K", "16g", 0.125, 0.125, 0.4441], ["Cu", "8a", 0.125, 0.125, 0.125], ["Mn", "8b", 0.125, 0.125, 0.625], ["S", "32h", 0.1035, 0.2791, 0.9298]], "relaxed_in": "r²SCAN", "starting_structure": "a calculated one from the Open Quantum Materials Database"}, "ground_state": {"method": "r²SCAN", "program": "our DFT code", "energy_above_hull_meV_per_atom": 17, "magnetic_order": "ferromagnetic"}, "notes_on_the_results": {"notes": ["The remaining notes are on the crystal's structure and ground state.", "Without a U, the gap in r²SCAN of a compound with moments on an open d shell can be several times too narrow."]}, "run_times": {"this_property": ["Our DFT code, r²SCAN single point with Bader charges (16 atoms, 160 k-points, spin-polarised): 23 s on 16 vCPUs (AMD EPYC)."]}}